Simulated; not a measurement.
{"formula": "BiScO4", "space_group": "P2/c", "property": "surface energy and band edges", "of": {"face": "(0 1 0)", "termination": "2 O, with Bi at 0.40 Å beneath it as cut"}, "method": {"name": "r²SCAN on a slab, with HSE06 for the band edges that are marked so", "program": "dft", "known_error": "In our tests on ten faces, ionisation energies were on average 0.4 eV off in HSE06 and 0.8 in r²SCAN, and up to 1.1 and 1.7 too low (MgO), and seven faces' affinities 0.3 and 0.4 eV off on average, and up to 0.9 and 1.2; the surface energy is untested."}, "notes": ["The cut breaks 15.3 Bi–O (2.18 Å) bonds per nm², for the two new faces together.", "The slab is bare and stoichiometric. A learned potential (PET-OMat) chose its cut and starting positions, from which r²SCAN relaxed it, with its middle held. A reconstruction may have been missed.", "The remaining notes are on the crystal's structure and ground state.", "The gap in r²SCAN is typically 20 to 30% too narrow, by our tests."], "structure": {"cell": {"a": 4.903, "b": 5.804, "c": 5.324, "beta": 91.31}, "sites": [["Bi", "2e", 0, 0.1751, 0.25], ["Sc", "2f", 0.5, 0.6643, 0.25], ["O", "4g", 0.2291, 0.1057, 0.9253], ["O", "4g", 0.2723, 0.3964, 0.4205]], "relaxed_in": "r²SCAN", "starting_structure": "a calculated one from the Open Quantum Materials Database", "slab": {"atoms": 36, "thickness_A": 17.4, "surface_cell": {"a": 4.9, "b": 5.32, "gamma": 91.3}}}, "values": {"surface_energy_J_per_m2": 1.25, "ionisation_energy_eV": 7.49, "electron_affinity_eV": 5.93, "ionisation_energy_hse06_eV": 8.26, "electron_affinity_hse06_eV": 5.68, "gap_at_face_eV": 1.56, "tensile_surface_stress_averaged_over_directions_N_per_m": 1.6, "outer_atoms_move_out_from_slab_middle_A": {"O": 0.03}}, "ground_state": {"method": "r²SCAN", "program": "dft", "energy_above_hull_meV_per_atom": 23, "magnetic_order": "none"}, "notes_on_the_results": {"notes": ["The values leave out spin–orbit coupling, which takes the crystal's gap from 1.56 to 1.60 eV, and can move both band edges.", "Another cut of this face gives 1.26 J/m²."]}, "run_times": {"this_property": ["The learned potential PET-OMat, first guess at the structure, which DFT may not use (12 atoms): 7 s on 4 vCPUs (AMD EPYC).", "The learned potential PET-OMat, screening and relaxations of candidate slabs, 3 runs (at most 128 atoms): from 86 s (1 face) to 7.7 min (13 faces) on 16 vCPUs (AMD EPYC), summing to 11 min.", "r²SCAN relaxation in a fixed cell (96 atoms, 6 k-points, cell with vacuum, 15 steps): 8 s on one H100 GPU.", "r²SCAN relaxation in a fixed cell, 2 runs (cell with vacuum): 13 s (24 atoms, 16 k-points, 5 steps) and 2.7 min (96 atoms, 18 k-points, 9 steps) on 16 vCPUs (AMD EPYC).", "r²SCAN single point (96 atoms, 32 k-points, cell with vacuum): 7 s on one H100 GPU.", "r²SCAN single point (24 atoms, 672 k-points): 52 s on 16 vCPUs (AMD EPYC).", "r²SCAN single point, 2 runs: 12 s (24 atoms, 20 k-points, cell with vacuum) and 15 s (12 atoms, 100 k-points) on 4 vCPUs.", "r²SCAN relaxation in a fixed cell, 6 runs (cell with vacuum): from 12 s (24 atoms, 16 k-points, 5 steps) to 12 min (144 atoms, 18 k-points, 10 steps) on 16 vCPUs, summing to 14 min.", "r²SCAN single point, 6 runs (cell with vacuum): from 15 s (36 atoms, 20 k-points) to 9.2 min (144 atoms, 32 k-points) on 16 vCPUs (Intel Xeon), summing to 11 min.", "r²SCAN single point, 6 runs: from 8 s (12 atoms, 210 k-points) to 50 s (24 atoms, 20 k-points, cell with vacuum) on 4 vCPUs, summing to 2.6 min.", "r²SCAN single point with band energies, 4 runs (cell with vacuum): from 44 s (36 atoms, 20 k-points, bands at 38 k-points) to 10 min (144 atoms, 32 k-points, bands at 17 k-points) on 16 vCPUs (Intel Xeon), summing to 13 min.", "r²SCAN single point with band energies (12 atoms, 60 k-points, bands at 1 k-point): 17 s on 4 vCPUs (Intel Xeon).", "HSE06 single point with band energies (12 atoms, 60 k-points, bands at 2 k-points): 19 s on 16 vCPUs (Intel Xeon).", "HSE06 single point, 4 runs (cell with vacuum): from 34 s (24 atoms, 9 k-points) to 32 min (96 atoms, 6 k-points) on 16 vCPUs (Intel Xeon), summing to 34 min.", "r²SCAN single point with band energies (12 atoms, 54 k-points, bands at 1 k-point): 12 s on 4 vCPUs (Intel Xeon Platinum 8259CL).", "Together these used 23 vCPU-hours and 15 s of an H100.", "These runs were for 4 cuts of its faces together."]}}